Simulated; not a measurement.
{"formula": "Ca2MgP2", "space_group": "Cmc2_1", "property": "lattice thermal conductivity", "of": {"temperature_K": 600}, "method": {"name": "the phonons' Boltzmann equation with three-phonon, four-phonon and isotope scattering, and wave-like tunnelling between branches, on forces from r²SCAN", "program": "The DFT code, phono3py 4.13 and FourPhonon 1.3, with our own scripts for the force constants", "known_error": "In our test of r²SCAN near 300 K on 44 crystals that are bonded in three dimensions, it lay typically 13% above single crystals' measured values and 50% above polycrystals', and one in ten was off by a factor of 2."}, "notes": ["Ca and Mg are ordered here on sites with like surroundings, over which a real sample may mix them at random. The conductivity is the ordered model's. Scattering by disorder is left out, so the disordered alloy's may be several times lower, above all where it mixes unlike masses.", "The conductivity is a mean over directions, for the perfect lattice as it is at 0 K, whether or not that survives to this temperature.", "The force constants were fitted to the forces in 142 randomly displaced supercells, with Born charges found by perturbation theory with r²SCAN.", "The strongest bonds set the cubic forces' share, which says little of a loosely held atom.", "The carriers' medians are weighted by the heat that each mode carries, and that of the free path needn't be the product of the other two. These medians follow whichever modes still carry the heat, so more scattering can raise them.", "Branches are counted from the lowest at each wavevector.", "The phonons' mesh has 810 wavevectors, and a listed mode's share of the heat is that of all its equivalent wavevectors together. The modes nearest Γ also stand for the longer waves that the mesh misses, so their shares, and those of the lowest frequencies, depend on the mesh.", "Tunnelling between branches is in the conductivity, and is left out of the shares of the heat and of the medians.", "An element's sites are numbered in the order in which the structure lists them.", "Wavevectors q are in the reciprocal axes of the conventional cell. After ≡ comes the shortest equivalent one.", "The remaining notes are on the crystal's structure and ground state.", "The gap in r²SCAN is typically 20 to 30% too narrow, by our tests."], "structure": {"cell": {"a": 4.175, "b": 15.83, "c": 7.132}, "sites": [["Ca", "4a", 0, 0.0371, 0], ["Ca", "4a", 0, 0.2021, 0.3394], ["Mg", "4a", 0, 0.4029, 0.1541], ["P", "4a", 0, 0.1757, 0.7454], ["P", "4a", 0, 0.44, 0.7952]], "relaxed_in": "r²SCAN", "starting_structure": "a calculated one, made by putting other elements into a structure from the Materials Project or the Crystallography Open Database and relaxing it with the learned potential PET-OMat"}, "values": {"conductivity_W_per_m_K": 2.0, "conductivity_by_axis_W_per_m_K": {"a": 2.5, "b": 1.6, "c": 2.0}, "isotopically_pure_conductivity_W_per_m_K": 2.0, "conductivity_in_100_nm_grains_W_per_m_K": 1.7, "conductivity_by_axis_within_one_100_nm_grain_W_per_m_K": {"a": 2.1, "b": 1.3, "c": 1.6}, "frequency_below_which_heat_is_carried_in_100_nm_grains_cm-1": {"50%": 74, "90%": 215}, "percent_of_heat_by_the_lowest_three_branches_in_100_nm_grains": 69, "lattice_thermal_diffusivity_mm2_per_s": 1.2, "isochoric_heat_capacity_MJ_per_m3_K": 1.71, "heat_carriers": {"median_free_path_nm": 14, "median_speed_km_per_s": 3.4, "median_lifetime_ps": 3.5, "percent_of_heat_capacity_that_carries_half_the_heat": 0.83}, "frequency_below_which_heat_is_carried_cm-1": {"50%": 65, "90%": 194}, "percent_of_heat_by_frequency_cm-1": {"0 to 50": 34, "50 to 100": 38, "100 to 150": 12, "150 to 200": 7, "200 to 250": 4, "250 to 300": 2, "over 300": 3}, "percent_of_heat_by_branch": {"1": 26, "2": 23, "3": 26, "4": 2, "5": 2, "6": 2, "7 to 30": 18}, "modes_that_carry_the_most_heat": [{"branch": 3, "at": "q = (1/15, 0, 0)", "equivalent_wavevectors": 2, "frequency_cm-1": 38, "speed_km_per_s": 7.0, "lifetime_ps": 16, "percent_of_heat": 3.2}, {"branch": 3, "at": "q = (0, 0, 1/9)", "equivalent_wavevectors": 2, "frequency_cm-1": 28, "speed_km_per_s": 5.2, "lifetime_ps": 25, "percent_of_heat": 2.6}, {"branch": 3, "at": "q = (0, 1/3, 1/9)", "equivalent_wavevectors": 4, "frequency_cm-1": 55, "speed_km_per_s": 6.0, "lifetime_ps": 8.4, "percent_of_heat": 2.6}, {"branch": 1, "at": "q = (1/15, 0, 1/9)", "equivalent_wavevectors": 4, "frequency_cm-1": 26, "speed_km_per_s": 3.4, "lifetime_ps": 30, "percent_of_heat": 2.5}, {"branch": 2, "at": "q = (1/15, 1/3, 1/9)", "equivalent_wavevectors": 8, "frequency_cm-1": 40, "speed_km_per_s": 3.8, "lifetime_ps": 11, "percent_of_heat": 2.3}, {"branch": 3, "at": "q = (1/15, 0, 1/9)", "equivalent_wavevectors": 4, "frequency_cm-1": 50, "speed_km_per_s": 6.7, "lifetime_ps": 6.6, "percent_of_heat": 2.2}, {"branch": 1, "at": "q = (0, 0, 1/9)", "equivalent_wavevectors": 2, "frequency_cm-1": 20, "speed_km_per_s": 3.7, "lifetime_ps": 38, "percent_of_heat": 2.1}, {"branch": 1, "at": "q = (0, 1/3, 0)", "equivalent_wavevectors": 2, "frequency_cm-1": 27, "speed_km_per_s": 3.7, "lifetime_ps": 25, "percent_of_heat": 2.0}], "heat_capacity_weighted_anharmonic_linewidth_percent_of_frequency": 3.1, "cubic_forces_at_classical_thermal_displacements_percent_of_harmonic": 23, "four_phonon_percent_of_heat_carrying_phonons_scattering": 8, "tunnelling_percent_of_conductivity": 15}, "ground_state": {"method": "r²SCAN", "program": "dft", "energy_above_hull_meV_per_atom": 0, "magnetic_order": "none"}, "notes_on_the_results": {"notes": ["The conductivity would be 8% higher without four-phonon scattering, and 1% lower in the relaxation-time approximation.", "Our own correction for the longest sound waves, which phono3py's mesh samples poorly, gives 11% of the conductivity.", "The grains' walls are taken to scatter every phonon. The conductivity in grains includes 0.30 W/(m K) of tunnelling, which was calculated again with the walls' scattering added to the modes' widths. The values by axis within one grain include tunnelling.", "Tunnelling isn't calculated again for the mean values without four-phonon scattering and with one isotope of each element, but is held at 0.30 W/(m K).", "By the fitted force constants, the lowest optical mode at Γ is 127 cm⁻¹, with 57% of its kinetic energy on Ca (57% on Ca2), 29% on P (15% on P1 and 14% on P2) and 14% on Mg; and the lowest mode of the waves that double the cell, at q = (1, 0, 1/2) ≡ (0, 1, 1/2), is 61 cm⁻¹, with 58% of its kinetic energy on Ca (40% on Ca2 and 18% on Ca1), 31% on P (22% on P1) and 12% on Mg. A mode can be low because its atoms are heavy, so these shares needn't show which atom is held most loosely.", "A separate calculation of its harmonic spectrum, by frozen waves, found no imaginary mode at its own wavevectors."]}, "run_times": {"this_property": ["Drawing of randomly displaced supercells: 1 s on 4 vCPUs (AMD EPYC).", "r²SCAN single point, 96 runs: from 9 s (40 atoms, 2×2×2 k-mesh) to 34 s (50 atoms, 3×3×3 k-mesh) on 16 vCPUs (AMD EPYC), summing to 21 min.", "r²SCAN single point, 50 runs: from 13 s (30 atoms, 2×2×2 k-mesh) to 28 s (50 atoms, 4 k-points) on 4 vCPUs (AMD EPYC), summing to 15 min.", "r²SCAN DFPT permittivity and Born charges with their ground state (10 atoms, 60 k-points, further k-points of its own for the field's response): 22 s on 16 vCPUs (AMD EPYC).", "phono3py and FourPhonon, phonon Boltzmann transport with three-phonon scattering and randomly sampled four-phonon processes, after a fit of force constants to given forces (10 atoms, 810 three-phonon q-points): 3.6 min on 16 vCPUs (AMD EPYC).", "Together these used 7.6 vCPU-hours."]}}